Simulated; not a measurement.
{"formula": "PbCrNbO6", "space_group": "P-31c", "property": "effective masses", "method": {"name": "r²SCAN+U without spin–orbit coupling or phonons, as the bare bands' conductivity masses, averaged over each edge's carriers at 300 K", "program": "The DFT code and BoltzTraP2 26.3.1"}, "notes": ["A carrier's mass is the harmonic mean over directions.", "The distance to the next band is the least at one k-point, among the states within 0.1 eV of the edge.", "The masses are averaged over magnetic domains.", "The moments are held in their order, which a real crystal may have lost at 300 K. Another order, even of nearly the same energy, can halve or double a heavy mass.", "These masses can depend strongly on the U, and with the same U two codes differed by a quarter in one of our tests. Real carriers in such a crystal may hop as small polarons, which are left out.", "The remaining notes are on the crystal's structure and ground state.", "In our tests on oxides, the gap in r²SCAN with a U missed measured ones by 0.5 eV on average, and was about as often too wide as too narrow.", "r²SCAN+U can choose the wrong magnetic order, or give one to a crystal that really has none."], "caution": "Some of these results are doubtful; see the notes after them.", "structure": {"cell": {"a": 5.132, "c": 9.295}, "sites": [["Pb", "2b", 0, 0, 0], ["Cr", "2c", "1/3", "2/3", 0.25], ["Nb", "2d", "2/3", "1/3", 0.25], ["O", "12i", -0.0007, 0.3523, 0.6346]], "relaxed_in": "r²SCAN+U (U = 1 eV on Cr)", "starting_structure": "a calculated one from the Alexandria database"}, "values": {"electron_mass_mₑ": 1.5, "electron_masses_by_direction_mₑ": {"in the ab plane": 1.6, "along c": 1.5}, "electron_density_of_states_mass_mₑ": 2.5, "effective_density_of_conduction_states_at_300_K_per_cm3": 1e+20, "distance_to_the_next_conduction_band_of_its_spin_eV": 0.07, "hole_mass_mₑ": 10, "hole_masses_by_direction_mₑ": {"in the ab plane": 18, "along c": 5.5}, "hole_density_of_states_mass_mₑ": 15, "effective_density_of_valence_states_at_300_K_per_cm3": 1.4e+21, "distance_to_the_next_valence_band_of_its_spin_eV": 0.0}, "ground_state": {"method": "r²SCAN+U", "program": "dft", "energy_above_hull_meV_per_atom": 103, "magnetic_order": "antiferromagnetic"}, "notes_on_the_results": {"notes": ["The gap of these bands, 1.03 eV, is well under HSE06's, 1.99, but HSE06 can overstate the gaps of such compounds, so either may be the nearer.", "The magnetic cell is twice as large as the crystal's primitive cell. That folds the bands, so the next band can be the same one, brought from another wavevector."], "on_the_method": {"known_error": "We have no test on magnets or on bands as narrow as its holes', whose masses depend strongly on the functional and the U, and whose real carriers often hop as small polarons."}}, "run_times": {"this_property": ["r²SCAN+U single point with band energies, 7 runs (36 atoms, 128 k-points, spin-polarised): from 23 s (bands at 2 k-points) to 3.8 min (bands at 320 k-points) on 16 vCPUs, summing to 14 min.", "BoltzTraP2, band interpolation and Boltzmann transport (36 atoms, 20 bands, 563 irreducible k-points): 36 s on 4 vCPUs (AMD EPYC).", "Together these used 3.8 vCPU-hours."]}}